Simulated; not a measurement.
{"formula": "CaSiN2", "space_group": "Pbca", "property": "relaxed structure and ground state", "method": {"name": "HSEsol", "program": "dft", "in_general": "The crystal is relaxed with density functional theory in a plane-wave PAW code, using HSEsol, a hybrid of PBEsol with a quarter of exact exchange at short range, with spin. DFT starts from a learned potential's guess (PET-MAD or PET-OMat) where that lies near the starting structure, and from the starting structure too where the guess goes far. A few collinear magnetic orders are tried wherever a moment survives, and the relaxation keeps the starting symmetry unless such an order lowers it. All this is at 0 K, for perfectly ordered crystals, without zero-point energy, spin–orbit coupling, a Hubbard U or long-range dispersion forces. Here r²SCAN relaxes each crystal first and searches its magnetic orders. HSEsol then relaxes it again on a coarser k-mesh, and its energy is corrected to the usual mesh by the change that r²SCAN shows between the two. In HSE06, where we tested it, that leaves an error of about 2 meV per atom in an insulator, and up to 20 in a metal. Where both functionals give a crystal no moments and a gap of over 0.15 eV, and r²SCAN shows that the coarser mesh displaces its structure, that is corrected in the same way.", "caveats": ["HSEsol keeps HSE06's screening length, which HSE06's authors chose partly by its agreement with 13 solids' measured band gaps, and this crystal may have been among them."]}, "structure": {"cell": {"a": 5.087, "b": 10.124, "c": 14.704}, "sites": [["Ca", "8c", 0.1513, 0.2252, 0.1876], ["Ca", "8c", 0.2409, 0.5093, 0.5651], ["Si", "8c", 0.1828, 0.2299, 0.4372], ["Si", "8c", 0.2268, 0.5163, 0.8119], ["N", "8c", 0.0959, 0.5238, 0.2153], ["N", "8c", 0.1505, 0.7232, 0.0358], ["N", "8c", 0.1952, 0.5726, 0.4095], ["N", "8c", 0.2236, 0.1805, 0.8378]], "relaxed_in": "HSEsol", "starting_structure": "a measured one from the Crystallography Open Database", "before_relaxation": {"space_group": "Pbca", "cell": {"a": 5.123, "b": 10.207, "c": 14.823}, "sites": [["Ca", "8c", 0.1538, 0.2259, 0.1876], ["Ca", "8c", 0.2414, 0.5097, 0.565], ["Si", "8c", 0.1828, 0.23, 0.4372], ["Si", "8c", 0.2265, 0.5166, 0.8121], ["N", "8c", 0.0949, 0.5226, 0.2155], ["N", "8c", 0.1495, 0.7239, 0.0354], ["N", "8c", 0.1972, 0.5732, 0.409], ["N", "8c", 0.2238, 0.1798, 0.8382]]}}, "values": {"volume_Å3_per_atom": 11.83, "density_g_per_cm3": 3.37, "formation_energy_eV_per_atom": -1.41, "band_gap_eV": 4.78, "least_direct_gap_eV": 4.78, "magnetic_order": "none"}, "measured": ["Measured at 150 K: a = 5.123 Å, b = 10.207 Å and c = 14.823 Å (Gál et al., Inorganic Chemistry, 2004; COD 4311197). The relaxed volume is 2.3% smaller. In the measured cell, the relaxed fractional coordinates put every atom within 0.02 Å of its measured place."], "notes_on_the_results": {"notes": ["Relaxed CaSiN₂: space group Pbca, 64 atoms in the primitive cell, 11.83 Å³ per atom, 3.37 g/cm³", "Neighbours: Ca1 has 8 N (4 at 2.41 to 2.45 and 4 at 2.74 to 3.09 Å), 2 Si at 3.01 and 3.08 Å and 1 Ca at 3.01 Å [2 more N at 3.66 to 3.69 Å]. Ca2 has 6 N (4 at 2.38 to 2.46 and 2 at 2.78 to 3.01 Å), 1 Si at 2.95 Å and 1 Ca at 3.01 Å [2 more N at 3.26 to 3.35 Å]. Si1 and Si2 have 4 N at 1.72 to 1.76 Å [SiN₄ tetrahedron, angles 104 to 120°]. N1 and N3 have 2 Si at 1.73 to 1.76 Å (125 to 129° apart) and 4 Ca (2 at 2.38 to 2.44 and 2 at 2.74 to 3.06 Å). N2 and N4 have 2 Si at 1.72 to 1.75 Å (131 to 135° apart) and 3 Ca (2 at 2.41 to 2.46 and 1 at 2.78 to 3.09 Å). The shortest Si–Si distance is 3.11 Å.", "Formation energy: −1.410 eV per atom, from fcc Ca (space group Fm-3m), Si (space group Fd-3m) and N₂ molecules.", "Magnetism: no moments.", "r²SCAN had relaxed the crystal to 12.06 Å³ per atom.", "Band gap (HSEsol): 4.78 eV, direct, at Γ. On this structure r²SCAN's gap is 4.06 eV, and direct."]}, "run_times": {"this_calculation": ["The learned potential PET-MAD, first guess at the structure, which DFT may not use (64 atoms): 13 s on 4 vCPUs (Intel Xeon).", "r²SCAN single point, 2 runs (64 atoms): 29 s (6 k-points) and 80 s (16 k-points, spin-polarised) on 4 vCPUs (Intel Xeon).", "r²SCAN single point (64 atoms, 60 k-points): 3 s on one H100 GPU.", "r²SCAN single point (64 atoms, 60 k-points): 18 s on 16 vCPUs (AMD EPYC).", "r²SCAN relaxation (64 atoms, 16 k-points, 6 steps): 18 s on 16 vCPUs (AMD EPYC).", "HSEsol relaxation (64 atoms, 6 k-points, 5 steps): 19 min on 16 vCPUs (AMD EPYC).", "r²SCAN single point with band energies, 2 runs (64 atoms, 16 k-points): 38 s (bands at 5 k-points) and 69 s (bands at 36 k-points) on 16 vCPUs (AMD EPYC).", "HSEsol single point with band energies (64 atoms, 8 k-points, bands at 1 k-point): 1.7 min on 32 vCPUs (AMD EPYC).", "Together these used 6.6 vCPU-hours and 3 s of an H100."]}}